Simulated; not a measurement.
{"formula": "Ag3ZnAl3", "space_group": "R3m", "property": "Bader charges", "method": {"name": "r²SCAN, with Bader's analysis of the density", "program": "our DFT code", "known_error": "In our tests on over 100 crystals, our DFT code's and VASP's mean charges of an element differed by 0.01 e in the median, and by about 0.3 e at most, in perchlorates, where our DFT code's match a calculation with all the electrons."}, "notes": ["A Bader charge is not an oxidation state: in a salt it's usually smaller, and in an alloy it also counts how the atoms share the space.", "Our own script averages the atoms' charges, and gives any maximum of the density on a bond between two like atoms of a non-metal or metalloid to those atoms.", "Electrons between the atoms, as in an electride, count as an atom's unless the density has a maximum there."], "structure": {"cell": {"a": 8.723, "c": 5.456}, "sites": [["Ag", "9b", 0.1589, 0.8411, 0], ["Zn", "3a", 0, 0, 0.7431], ["Al", "9b", 0.1578, 0.8422, 0.4978]], "relaxed_in": "r²SCAN", "starting_structure": "a calculated one from the Alexandria database"}, "values": {"mean_charges_e": {"Ag": -1.05, "Zn": -0.49, "Al": 1.22}, "mean_basin_volumes_Å3": {"Ag": 23.1, "Zn": 18.4, "Al": 10.7}}, "ground_state": {"method": "r²SCAN", "program": "our DFT code", "energy_above_hull_meV_per_atom": 86, "magnetic_order": "none"}, "run_times": {"this_property": ["Our DFT code, r²SCAN single point with Bader charges (7 atoms, 9×9×9 k-mesh): 32 s on 4 vCPUs (AMD EPYC)."]}}